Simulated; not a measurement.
{"formula": "SrPTe3", "space_group": "P2_1/c", "property": "point defect", "of": {"defect": "C on P's site"}, "method": {"name": "HSE06 supercell at one k-point, with the atoms held where r²SCAN+rVV10 left them after a search in PBEsol, and corrected for its size", "program": "VASP 6.6.1, with our DFT code for the band gap and the permittivities, and pydefect 0.10.1 for the correction"}, "notes": ["Charges from +1 to −1 were calculated, in a supercell of 60 atoms whose images lie 11.2 Å apart. There, at one mean-value k-point, away from Γ, VASP relaxed nine defect structures with PBEsol, and then, with r²SCAN+rVV10, the best at each charge that the defect held. A relaxation stops, often at its first step in the second functional, once it is predicted to gain under 4 meV more in the first or 8 meV in the second, and that gain is counted. One that runs out of steps may have up to 50 meV left. The size correction (after Kumagai and Oba) uses a static permittivity of 11.3 to 13.6 by axis.", "Each charge's spin was chosen at a k-point that splits degenerate levels, and in PBEsol unless another came close there, so a higher one may be the true one. Only the nearest neighbours are listed, so longer bonds may be left out.", "The remaining notes are on the crystal's structure and ground state.", "The gap in r²SCAN+rVV10 is typically 20 to 30% too narrow, by our tests."], "caution": "Some of these results are doubtful; see the notes after them.", "structure": {"cell": {"a": 7.653, "b": 8.181, "c": 12.729, "beta": 124.59}, "sites": [["Sr", "4e", 0.2223, 0.1022, 0.2546], ["P", "4e", 0.1124, 0.6027, 0.0591], ["Te", "4e", 0.1226, 0.1913, 0.9482], ["Te", "4e", 0.2696, 0.715, 0.9503], ["Te", "4e", 0.3774, 0.0102, 0.7705]], "relaxed_in": "r²SCAN+rVV10", "starting_structure": "a calculated one from the Alexandria database"}, "values": {"host_band_gap_eV": 1.85, "stable_charges": [0, -1], "transition_levels": [{"charges": "0/-1", "above_valence_band_eV": 0.45, "below_conduction_band_eV": 1.4}]}, "ground_state": {"method": "r²SCAN+rVV10", "program": "our DFT code", "energy_above_hull_meV_per_atom": 32, "magnetic_order": "none"}, "notes_on_the_results": {"notes": ["VASP then ran HSE06 on three of the defect's structures and on the perfect cell, with the atoms held. Those are the states that were stable in r²SCAN or might become so, and the hybrid hasn't tested any other charge. The valence-band top is the perfect cell's highest level, moved by r²SCAN's step from its k-point to the true top, and the gap of 1.9 eV is HSE06's by our DFT code. These values leave out spin–orbit coupling, which narrows the ground state's gap by 0.06 eV.", "A carrier is widely spread in the hybrid. In so small a cell its exchange with itself and the size correction then make its level too deep, so that isn't settled.", "A charge of +1 isn't counted, since its last carriers are probably the band's own, which only so small a cell holds near the defect.", "As the Fermi level rises through the gap, the defect's charge seems to go from +1 to 0, then −1. (+1/0) isn't settled, and came out 0.02 eV above the valence-band top and 1.83 eV below the conduction-band bottom. (0/−1) lies 0.45 eV above the valence-band top and 1.40 eV below the conduction-band bottom.", "Counting from the valence-band top, the study from r²SCAN+rVV10's energies, in the same gap, has (0/−1) at 0.53 eV.", "At a charge of −1, it has 1 P at 1.84 Å and 3 Te at 2.20 Å, where P had 1 P at 2.26 Å and 3 Te at 2.43 to 2.47 Å. At a charge of 0, with one unpaired electron and 63% of the atoms' spin on two Te, it has 1 P at 1.82 Å and 3 Te at 2.18 to 2.21 Å, where P had 1 P at 2.26 Å and 3 Te at 2.43 to 2.47 Å. At a charge of +1, with two unpaired electrons and 42% of the atoms' spin on three Te, it has 1 P at 1.82 Å and 3 Te at 2.18 Å, where P had 1 P at 2.26 Å and 3 Te at 2.43 to 2.47 Å.", "At a charge of +1 a carrier has a wide orbital, which in so small a cell gains up to 0.07 eV too much by exchange with itself, so it may be bound that much less.", "At a charge of +1 at least one starting structure didn't settle, or rearranged the whole cell, and is left out."], "on_the_method": {"known_error": "Only two deep acceptors' levels were checked, which were 0.06 and 0.13 eV deeper than measured."}}, "run_times": {"this_property": ["Our DFT code, r²SCAN single point (20 atoms, 18 k-points): 14 s on 4 vCPUs (Intel Xeon).", "Our DFT code, r²SCAN single point (20 atoms, 60 k-points): 16 s on 16 vCPUs (AMD EPYC).", "Our DFT code, r²SCAN single point with band energies, 4 runs (20 atoms): from 18 s (36 k-points, bands at 4 k-points) to 29 s (18 k-points, bands at 70 k-points) on 16 vCPUs, summing to 96 s.", "Our DFT code, r²SCAN single point with band energies (20 atoms, 18 k-points, bands at 8 k-points): 21 s on 4 vCPUs (Intel Xeon).", "Our DFT code, HSE06 single point with band energies (20 atoms, 24 k-points, bands at 6 k-points): 9.5 min on 32 vCPUs (Intel Xeon).", "Our DFT code, r²SCAN DFPT Γ-point phonons, permittivity and Born charges with their ground state (20 atoms, 24 k-points, further k-points of its own for the field's response): 1.8 min on 16 vCPUs (AMD EPYC).", "pydefect, finite-size charge corrections, 11 runs: 2 to 3 s each on 4 vCPUs (AMD EPYC), summing to 29 s.", "Its runs, timed or not, include those on the perfect crystal, and the semilocal search for the defect's structures."]}}